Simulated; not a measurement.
{"formula": "Ni2NbSn", "space_group": "P6_3/mmc", "property": "Bader charges", "method": {"name": "r²SCAN, with Bader's analysis of the density", "program": "our DFT code", "known_error": "In our tests on over 100 crystals, our DFT code's and VASP's mean charges of an element differed by 0.01 e in the median, and by about 0.3 e at most, in perchlorates, where our DFT code's match a calculation with all the electrons."}, "notes": ["A Bader charge is not an oxidation state: in a salt it's usually smaller, and in an alloy it also counts how the atoms share the space.", "Our own script averages the atoms' charges, and gives any maximum of the density on a bond between two like atoms of a non-metal or metalloid to those atoms.", "Electrons between the atoms, as in an electride, count as an atom's unless the density has a maximum there.", "The values leave out spin–orbit coupling."], "caution": "The crystal's structure or ground state is in some doubt; see the notes after the results.", "structure": {"cell": {"a": 4.188, "c": 7.814}, "sites": [["Ni", "4f", "1/3", "2/3", 0.5941], ["Nb", "2c", "1/3", "2/3", 0.25], ["Sn", "2a", 0, 0, 0]], "relaxed_in": "r²SCAN", "starting_structure": "a calculated one from the Alexandria database"}, "values": {"mean_charges_e": {"Ni": -0.64, "Nb": 1.2, "Sn": 0.08}, "mean_basin_volumes_Å3": {"Ni": 13.3, "Nb": 14.5, "Sn": 18.2}}, "ground_state": {"method": "r²SCAN", "program": "our DFT code", "energy_above_hull_meV_per_atom": 41, "magnetic_order": "none"}, "notes_on_the_results": {"notes": ["The remaining notes are on the crystal's structure and ground state.", "Learned potentials relaxed some other structures of this formula and put them higher, and DFT didn't calculate them, so one may still be lower."]}, "run_times": {"this_property": ["Our DFT code, r²SCAN single point with Bader charges (8 atoms, 1,008 k-points): 26 s on 4 vCPUs (AMD EPYC)."]}}